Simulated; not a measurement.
{"formula": "TmCuS2", "space_group": "Pnma", "property": "large polarons", "method": {"name": "r²SCAN, by Fröhlich's model and Feynman's solution of it, from the band masses, the Born charges and the vibrations at Γ", "program": "our DFT code", "known_error": "In our tests on six simple semiconductors and halides, the electrons' coupling lay within 20% of the value that follows from measurements in five (listed by Devreese, arXiv:cond-mat/0004497) and was half of it in CuCl (whose measured phonon we took from memory), and holes, edges of d or f bands and compounds of Pb, Bi or Po weren't tested; none of those tests used our PAW files with 4f in the core."}, "notes": ["With 4f held in the core, the band edges are those of the other electrons, and the real crystal may have a 4f level between them.", "Masses are in electron masses, at the polar phonons' energy from each band edge, and α is the Fröhlich coupling. The model leaves out short-range forces, which can trap a carrier whatever its α.", "Here k is in the reciprocal vectors of the cell that is given.", "The remaining notes are on the crystal's structure and ground state.", "Tm is calculated as trivalent, with its 4f electrons held in the core, so their moment and levels are left out. Its PAW file is pslibrary's, regenerated with an added f projector that was set by agreement with VASP.", "Tm's empty 4f level may really lie below the conduction band, and narrow the gap.", "r²SCAN puts Cu's and Ag's filled d levels too high, so such a compound's gap is typically 0.6 to 1.1 eV too narrow, and can close."], "structure": {"cell": {"a": 13.209, "b": 3.896, "c": 6.201}, "sites": [["Tm", "4c", 0.1341, 0.25, -0.0004], ["Cu", "4c", 0.455, 0.25, 0.1201], ["S", "4c", 0.2948, 0.25, 0.2607], ["S", "4c", 0.4601, 0.25, 0.7425]], "relaxed_in": "r²SCAN", "starting_structure": "a measured one from the Crystallography Open Database"}, "values": {"electron_frohlich_coupling": 1.38, "electron_polaron_binding_meV": 46, "electron_polaron_mass_m_e": 0.99, "hole_frohlich_coupling": 1.39, "hole_polaron_binding_meV": 47, "hole_polaron_mass_m_e": 1.2, "mean_longitudinal_polar_phonon_meV": 33}, "ground_state": {"method": "r²SCAN", "program": "our DFT code", "energy_above_hull_meV_per_atom": 0, "magnetic_order_without_4f_moments": "none"}, "notes_on_the_results": {"notes": ["ε∞ is 7.08 and ε₀ is 14.2, and 1/ε∞ − 1/ε₀, as a mean over directions, is 0.0711. The longitudinal polar modes that screen most lie between 29 and 45 meV.", "Electrons, at a point near k = (0, 0, 0.3): the conductivity mass is 0.71, and α uses ⟨√m⟩² = 0.89. Summed over the polar modes, α is 1.38, and with a mean phonon of 33 meV the length √(ħ/2mω) is 11.4 Å. The polaron is bound by 46.3 meV, and its mass is 0.99. With the band's anisotropy, the coupling adds to the polaron's mass, to first order, as α = 1.80 would in a round band. By direction and band, the masses run from about 0.31 to 2.1 or more, so one mass stands for them only roughly.", "Holes, at Γ: the conductivity mass is 0.92, and α uses ⟨√m⟩² = 0.90. Summed over the polar modes, α is 1.39, and with a mean phonon of 33 meV the length √(ħ/2mω) is 11.3 Å. The polaron is bound by 46.8 meV, and its mass is 1.2. With the band's anisotropy, the coupling adds to the polaron's mass, to first order, as α = 1.60 would in a round band. By direction and band, the masses run from about 0.37 to 1.5 or more, so one mass stands for them only roughly.", "Each band within 0.12 eV of an edge is calculated out to 0.4 Å⁻¹ from it, and interpolated smoothly between the calculated directions. The conductivity mass is from the carriers' mean squared speed in those bands, by Boltzmann's weights. Their kT is set to two fifths of the phonons' energy, so that a parabolic band's current would be carried at that energy.", "For the coupling and the range of masses, a band is taken as a parabola in each direction, which understates α and the polaron's mass where it flattens further out. Where it doesn't reach the phonons' energy, the parabola is fitted where it comes nearest to that, and is rough. In the coupling, a split-off band counts by its Boltzmann factor at 300 K, or is left out if it's over 0.04 eV away and flat in some direction. A polaron's mass is the conductivity mass times the factor that Feynman's whole solution gives for the ellipsoid that best fits its band."]}, "run_times": {"this_property": ["Our DFT code, r²SCAN DFPT Γ-point phonons, permittivity and Born charges with their ground state (16 atoms, 48 k-points, 384-point k-mesh for the field's response in a reduced basis): 14 min on 16 vCPUs (Intel Xeon).", "Our DFT code, r²SCAN single point with band energies, 2 runs (16 atoms, 30 k-points): 7 s (bands at 56 k-points) and 16 s (bands at 105 k-points) on 16 vCPUs (Intel Xeon).", "Our DFT code, r²SCAN single point with band energies, 3 runs (16 atoms, 30 k-points): from 8 s (bands at 9 k-points) to 20 s (bands at 11 k-points) on 4 vCPUs (Intel Xeon), summing to 45 s.", "Our DFT code, r²SCAN single point with band energies, 28 runs (16 atoms, 30 k-points): from 4 s to 38 s (both of those: bands at 10 k-points) on 16 vCPUs (Intel Xeon), summing to 4.1 min.", "Together these used 5.1 vCPU-hours."]}}